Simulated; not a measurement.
{"formula": "Fe2B2O5", "space_group": "P-1", "property": "the band gap in LAK, TASK, mTASK or HLE17, semilocal stand-ins for a hybrid", "method": {"name": "a meta-GGA made for gaps, starting from the crystal as relaxed in r²SCAN+U (U = 2.5 eV on Fe)", "program": "VASP 6.6.1", "settings": {"functional": "HLE17"}, "run_in": "HLE17", "in_general": "Each meta-GGA is self-consistent on the ground state's structure and magnetic order, without spin–orbit coupling. Against measured gaps, our mean signed errors for s–p semiconductors and for insulators over 4.5 eV were: TASK +0.1 and −0.5 eV, mTASK +0.4 and +0.5, LAK −0.2 and −2.4, HLE17 −0.3 and −1.7, and r²SCAN −0.6 and −2.5. All were low for oxides with empty d shells, and TASK averaged −0.7 in oxides and fluorides. VASP gives the levels, and our own scripts find the band edges. Any check in GPAW calls Libxc through a wrapper of our own for LAK and HLE17, and makes some of its PAW files afresh.", "caveats": ["HLE17's authors scaled its exchange and correlation empirically, partly to match semiconductors' measured band gaps, and this crystal may have been among those used."]}, "structure": {"cell": {"a": 3.265, "b": 6.134, "c": 9.395, "alpha": 104.11, "beta": 90.67, "gamma": 91.83}, "sites": [["Fe", "2i", 0.2373, 0.3636, 0.101], ["Fe", "2i", 0.2652, 0.7908, 0.6373], ["B", "2i", 0.3038, 0.3204, 0.6454], ["B", "2i", 0.3349, 0.8748, 0.1692], ["O", "2i", 0.2139, 0.0866, 0.1792], ["O", "2i", 0.2355, 0.2728, 0.4994], ["O", "2i", 0.2556, 0.5255, 0.7387], ["O", "2i", 0.262, 0.6904, 0.0571], ["O", "2i", 0.4408, 0.1419, 0.7032]], "relaxed_in": "r²SCAN+U (U = 2.5 eV on Fe)", "starting_structure": "a calculated one from the Materials Project"}, "values": {"band_gap_in_HLE17_in_eV": 1.33, "excess_of_the_least_direct_gap_over_the_band_gap_in_HLE17_in_eV": 0}, "notes_on_the_results": {"notes": ["Band gap in HLE17, by VASP, on the structure and in the magnetic order that r²SCAN+U gave: 1.33 eV, direct. That is in the zone of the magnetic cell, which is twice as large as the crystal's primitive cell and folds its bands. It has no U, but was started by a run in r²SCAN with one, in the ground state's filling of the d orbitals, and kept that filling.", "Band gap in r²SCAN+U itself, by our DFT code in the ground state: 2.87 eV, indirect.", "Moments within atomic spheres in HLE17: Fe 3.46 μB (r²SCAN+U has 3.43)."]}, "run_times": {"this_calculation": ["VASP, HLE17 ground state and band-edge search, including its r²SCAN+U start (36 atoms, 32 k-points, spin-polarised): 1.8 h on 16 vCPUs (Intel Xeon)."]}}